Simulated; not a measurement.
{"what": "The passage of one Pt atom through monolayer 1H-NbS₂ with no defect.", "series": ["Metals through monolayer 1H-NbS₂ with no defect (the metal changes)", "Pt through openings in monolayer 1H-NbS₂ (the opening changes)", "Pt through sheets with no defect (the sheet changes)"], "method": "Plane-wave PAW DFT in our DFT code, with a smooth cutoff about 570 eV, Gaussian smearing of 0.1 eV, a dipole correction and a search for lower electronic states at each minimum and top. Structures, and every value that names no other method, are from rev-vdW-DF2 on a shifted 2×2 k-mesh, at its own lattice constant. The values of r²SCAN+rVV10, RPBE are single points at those structures, and not their own minima or saddles. RPBE has no dispersion. In our tests r²SCAN+rVV10 made cells of this sheet magnetic with no guest, which is probably false and makes that method's values noisy. Each value under energies includes the change that rev-vdW-DF2 gave on a shifted 4×4 k-mesh. The periodic cell is neutral, with one guest, and the sheet free-standing, with no substrate, metal film or field. Energies are static, with no zero-point or thermal terms, and with collinear spin and no spin–orbit coupling.", "search": "The learned potential PET-MAD-S 1.6 proposed the structures: it dropped the atom on up to ten spots of each face (or of one, where they're alike) and put it at 16 random places in the sheet, all within 2.5 Å of the cell's middle, and relaxed 15 ways through, of which 2 had their minima relaxed in DFT. The minima and tops given here were then relaxed in rev-vdW-DF2, with every atom free and the cell fixed, the tops by a climbing elastic band. The atom was also dropped on any of the usual sites that those lacked in rev-vdW-DF2 itself. The path is the lowest over all those hops, which may be joined through copies by symmetry. Hops that looked far lower than the highest weren't climbed. No path was tried on which the atom stays behind in place of one of the sheet's, so a lower route may exist. The landings and the path were chosen on the coarser k-mesh. In choosing the deepest minimum, one more within 0.15 eV of the lowest was also compared on the finer one.", "lab_check": "The barriers are unchecked, as we found no measured one for a metal's passage through a known opening. Against related measurements, mostly on supported sheets or bulk crystals, r²SCAN+rVV10 missed two of our marks. Taking a top under the free atom's energy plus 0.3 eV as passable, it gave 4 of 5 reported outcomes (3 of them inferred with DFT's help), but not the only one that was blocked, Au at bilayer silica. For K on graphene it gave a binding 46% (0.46 eV) stronger, and a height just over 7% lower, than those on graphite, against marks of 25% and 7%. It met our marks on 6 bond lengths in graphene's holes (1.2% off on average; 4 are EXAFS fits of N-doped carbon powders) and on adatoms' sites and magnetism (5 of 6 right, but not Co's site).", "known_errors": "The search can miss a lower path or minimum. A second one, with other random starts and twice the effort, moved 5 of 58 random cases' barriers by over 0.1 eV: one down by 0.4 eV (53%), and four up by 8 to 14%. Another learned potential led DFT to a barrier over 0.1 eV lower in 2 of 27 (by 4 to 5%), and to such a deeper minimum in 1 of 28 (by 7% of its binding). Cells about twice as large moved 10 barriers by 0.05 eV on average (1.5% of their mean, but 45% of the smallest), and their binding energies by up to 7%, though the cases that depend most on the k-mesh weren't among them. In 4 cases VASP, on the same structures, differed by up to 0.02 eV in the barrier (at most 8%) and up to 0.13 eV in the binding energy (29% of that one).", "definitions": "A minimum counts if the guest has pulled none of the sheet's atoms from its place, or else only where no other was found. A landing is the lowest such one that an atom dropped from that side relaxed into, which can lie within the sheet, or at which the proposed paths stopped at over 2.1 Å from the middle on that side, if the way from there has the same top. A barrier is the path's top over that landing, so it leaves out the energy to get away again afterwards. The binding energy is the free atom's and the empty sheet's, less that of the deepest minimum that counts, which needn't lie on the path. A height is over the sheet's middle plane, as that lies about the atom. The solid metal is fcc Pt.", "empty_sheet": {"cell": "Nb16S32", "unstrained_lattice_constant_A": 3.332, "faces_are_alike": true, "widest_straight_channel_radius_to_the_nuclei_A": 1.91, "cell_moment_muB": {"rev-vdW-DF2": 0.0, "r²SCAN+rVV10": 0.0, "RPBE": 0.03}, "work_function_of_the_upper_face_eV": 6.26}, "free_atom_moment_muB": {"rev-vdW-DF2": 2.0, "r²SCAN+rVV10": 2.0, "RPBE": 2.0}, "energies": {"barrier_from_above_eV": {"rev-vdW-DF2": 2.09, "r²SCAN+rVV10": 2.38, "RPBE": 2.22}, "binding_energy_eV": {"rev-vdW-DF2": 4.4, "r²SCAN+rVV10": 4.08, "RPBE": 3.23}, "top_over_the_free_atom_eV": {"rev-vdW-DF2": -2.17, "r²SCAN+rVV10": -1.56, "RPBE": -1.06}, "top_over_the_deepest_minimum_eV": {"rev-vdW-DF2": 2.22, "r²SCAN+rVV10": 2.53, "RPBE": 2.16}, "deepest_minimum_over_the_solid_metal_eV": {"rev-vdW-DF2": 1.51}, "top_over_the_solid_metal_eV": {"rev-vdW-DF2": 3.73}}, "agreement": {"barrier_from_above": "The 3 functionals span 0.29 eV (14% of rev-vdW-DF2's value), and agree on the sign.", "binding_energy": "The 3 functionals span 1.17 eV (27% of rev-vdW-DF2's value), and agree on the sign.", "top_over_the_free_atom": "The 3 functionals span 1.11 eV (51% of rev-vdW-DF2's value), and agree on the sign."}, "rates": {"about": "log₁₀ of the passages a second of an atom at the upper landing, by Arrhenius's law with an assumed, and not calculated, attempt frequency of 10¹³ per second. It leaves out getting away on the far side, and the atom's leaving by easier ways.", "at_100_C": {"rev-vdW-DF2": -15.2, "r²SCAN+rVV10": -19.1, "RPBE": -17.0, "spread_in_decades": 3.9}, "at_400_C": {"rev-vdW-DF2": -2.6, "r²SCAN+rVV10": -4.8, "RPBE": -3.6, "spread_in_decades": 2.2}}, "landing_from_above": {"height_A": 2.73, "nearest_neighbours_A": {"S": [2.33, 2.34, 2.34], "Nb": [2.77]}, "guest_hirshfeld_moment_muB": 0.0, "guest_bader_charge_e": 0.14, "largest_move_of_a_sheet_atom_A": 0.13, "cell_moment_muB": {"rev-vdW-DF2": 0.0, "r²SCAN+rVV10": 0.02, "RPBE": 0.67}, "work_function_of_the_upper_face_eV": 5.89}, "deepest_minimum": {"height_A": 1.55, "nearest_neighbours_A": {"S": [2.27, 2.27], "Nb": [2.47, 2.92, 2.92]}, "guest_hirshfeld_moment_muB": 0.0, "guest_bader_charge_e": -0.22, "sheet_bonds_opened": ["Nb–S from 2.47 to 3.63 Å", "Nb–S from 2.49 to 3.65 Å"], "largest_move_of_a_sheet_atom_A": 0.75, "cell_moment_muB": {"rev-vdW-DF2": 0.0, "r²SCAN+rVV10": 1.75, "RPBE": 0.51}, "work_function_of_the_upper_face_eV": 5.99}, "top_of_the_path": {"height_A": 1.16, "nearest_neighbours_A": {"S": [2.3, 2.31], "Nb": [2.58, 2.76, 2.83]}, "guest_hirshfeld_moment_muB": 0.0, "guest_bader_charge_e": -0.2, "sheet_bonds_opened": ["Nb–S from 2.47 to 3.08 Å", "Nb–S from 2.49 to 4.17 Å", "Nb–S from 2.49 to 3.49 Å", "Nb–S from 2.48 to 4.32 Å"], "sheet_bonds_made": ["Nb–S from 4.14 to 2.43 Å"], "largest_move_of_a_sheet_atom_A": 1.59, "cell_moment_muB": {"rev-vdW-DF2": 0.0, "r²SCAN+rVV10": 0.38, "RPBE": 0.0}, "work_function_of_the_upper_face_eV": 5.91, "energy_of_bending_the_sheet_alone_eV": 4.42}, "path": {"about": "From above to below, in rev-vdW-DF2, without the finer mesh. Energies count from the landing from above, and the images' include the smearing's entropy.", "steps": [{"minimum_eV": 0.0, "height_A": 2.73, "nearest_neighbours_A": {"S": [2.33, 2.34, 2.34], "Nb": [2.77]}}, {"hop": "climbed", "top_eV": 0.62, "images_height_A": [2.73, 2.76, 2.61, 1.84, 1.78], "images_eV": [0.0, 0.31, 0.62, -0.03, -0.11], "images_cell_moment_muB": [0, 0, 0, 0, 0]}, {"minimum_eV": -0.13, "height_A": 1.78, "nearest_neighbours_A": {"S": [2.17, 2.38, 2.39], "Nb": [2.66, 2.66, 3.1]}}, {"hop": "not climbed, as it looked far lower than the highest"}, {"minimum_eV": -0.13, "height_A": 1.55, "nearest_neighbours_A": {"S": [2.27, 2.27], "Nb": [2.47, 2.92, 2.92]}}, {"hop": "climbed", "top_eV": 2.11, "images_height_A": [1.55, 1.69, 1.79, 1.74, 1.6, 1.16, 0.35, -0.1, -0.34], "images_eV": [-0.13, -0.07, 0.03, 1.22, 1.72, 2.12, 1.44, 0.54, 0.02], "images_cell_moment_muB": [0, 0, 0, 0, 0, 0, 0, 0, 0]}, {"minimum_eV": 0.0, "height_A": -0.34, "nearest_neighbours_A": {"S": [2.34, 2.4, 2.41, 2.42, 2.52], "Nb": [2.85, 2.94, 2.97]}}, {"hop": "not climbed, as it looked far lower than the highest"}, {"minimum_eV": -0.13, "height_A": -1.55, "nearest_neighbours_A": {"S": [2.27, 2.27], "Nb": [2.47, 2.92, 2.92]}}, {"hop": "not climbed, as it looked far lower than the highest"}, {"minimum_eV": -0.13, "height_A": -1.78, "nearest_neighbours_A": {"S": [2.17, 2.38, 2.39], "Nb": [2.66, 2.66, 3.1]}}, {"hop": "a copy of another by symmetry", "top_eV": 0.62, "images_height_A": [-1.78, -1.84, -2.61, -2.76, -2.73], "images_eV": [-0.11, -0.03, 0.62, 0.31, 0.0], "images_cell_moment_muB": [0, 0, 0, 0, 0]}, {"minimum_eV": 0.0, "height_A": -2.73, "nearest_neighbours_A": {"S": [2.33, 2.34, 2.34], "Nb": [2.77]}}], "higher_paths_tops_eV": [2.17]}, "structures": {"about": "Cartesian positions in Å, from rev-vdW-DF2, of the guest and of 24 of the sheet's atoms about its way.", "cell": [[13.329, 0.0, 0.0], [-6.664, 11.543, 0.0], [0.0, 0.0, 17.0]], "empty": ["Nb 0.02 1.92 0.00", "S 1.66 0.96 1.58", "S 1.66 0.96 -1.58", "Nb -1.67 4.81 0.00", "S -0.01 3.85 1.56", "S -0.01 3.85 -1.56", "Nb 1.66 -0.95 0.00", "S 3.32 -1.92 1.56", "S 3.32 -1.92 -1.56", "Nb 3.31 1.93 0.00", "Nb 1.68 4.79 0.00", "S 3.33 3.85 1.57", "S 3.33 3.85 -1.57", "S -3.34 -1.92 1.56", "S -3.34 -1.92 -1.56", "Nb -3.35 1.93 0.00", "S -1.67 0.96 1.55", "S -1.67 0.96 -1.55", "S -3.33 3.85 1.58", "S -3.33 3.85 -1.58", "Nb -0.02 -3.84 0.00", "Nb -1.66 -0.98 0.00", "S 0.00 -1.92 1.57", "S 0.00 -1.92 -1.57"], "landing_from_above": ["Pt 1.67 -0.97 2.72", "Nb -0.05 1.90 0.01", "S 1.67 1.07 1.57", "S 1.66 0.98 -1.53", "Nb -1.70 4.80 -0.01", "S -0.02 3.86 1.55", "S 0.00 3.85 -1.55", "Nb 1.68 -0.97 -0.05", "S 3.44 -1.98 1.58", "S 3.35 -1.94 -1.54", "Nb 3.40 1.89 0.00", "Nb 1.67 4.81 0.01", "S 3.35 3.86 1.55", "S 3.32 3.85 -1.55", "S -3.35 -1.91 1.55", "S -3.33 -1.93 -1.55", "Nb -3.31 1.91 -0.02", "S -1.69 0.98 1.60", "S -1.67 0.96 -1.61", "S -3.35 3.84 1.55", "S -3.34 3.84 -1.58", "Nb 0.06 -3.89 0.00", "Nb -1.67 -0.90 0.01", "S -0.09 -1.98 1.57", "S -0.02 -1.93 -1.53"], "deepest_minimum": ["Pt 0.00 1.07 1.52", "Nb 0.01 2.12 -0.72", "S 2.23 0.85 1.85", "S 1.83 0.90 -1.51", "Nb -1.71 4.86 -0.15", "S 0.00 3.75 1.24", "S 0.00 4.15 -1.91", "Nb 1.66 -0.99 0.29", "S 3.40 -2.02 1.66", "S 3.25 -1.87 -1.43", "Nb 3.50 1.99 0.00", "Nb 1.72 4.85 -0.15", "S 3.29 3.90 1.51", "S 3.37 3.85 -1.65", "S -3.40 -2.02 1.66", "S -3.25 -1.87 -1.44", "Nb -3.49 1.99 0.00", "S -2.23 0.85 1.85", "S -1.81 0.91 -1.51", "S -3.29 3.90 1.51", "S -3.37 3.86 -1.65", "Nb 0.00 -3.86 0.07", "Nb -1.66 -0.98 0.29", "S 0.00 -2.08 1.79", "S 0.00 -1.85 -1.36"], "top_of_the_path": ["Pt -0.14 0.63 1.52", "Nb 0.85 2.93 0.91", "S 2.12 0.95 1.79", "S 1.62 1.05 -1.40", "Nb -1.74 4.85 0.31", "S -0.42 4.02 2.40", "S 0.01 3.84 -1.14", "Nb 1.68 -0.98 0.07", "S 3.37 -1.95 1.54", "S 3.27 -1.92 -1.59", "Nb 3.54 1.81 -0.29", "Nb 2.06 5.04 -0.99", "S 3.08 3.90 1.07", "S 3.61 3.69 -2.10", "S -3.57 -2.21 1.56", "S -3.29 -1.82 -1.58", "Nb -3.47 1.90 0.29", "S -2.37 0.55 2.09", "S -1.52 1.01 -0.79", "S -3.47 3.88 1.76", "S -3.21 3.77 -1.35", "Nb 0.00 -3.87 -0.06", "Nb -1.82 -1.19 0.28", "S 0.03 -2.01 1.72", "S -0.06 -1.83 -1.45"]}, "run_times": ["relaxation with rev-vdW-DF2 in our DFT code (3 atoms): 11 s on 8 vCPUs (AMD EPYC).", "starting structures, relaxed by the learned potential PET-MAD-S 1.6 (48 atoms): 43 s on 4 vCPUs (AMD EPYC).", "rev-vdW-DF2 relaxations in our DFT code, with searches for lower electronic states, 9 runs (48 to 49 atoms): 61 to 310 s each on 16 vCPUs (AMD EPYC, Intel Xeon).", "a search for resting places and paths, by the learned potential PET-MAD-S 1.6 (49 atoms): 912 s on 8 vCPUs (AMD EPYC).", "rev-vdW-DF2 climbing elastic band in our DFT code, with a search for lower electronic states at its top, 3 runs (49 atoms): 705 to 907 s each on 16 vCPUs (AMD EPYC).", "single points in our DFT code, with searches for lower electronic states, by rev-vdW-DF2, r²SCAN+rVV10, RPBE, 6 runs (1 to 49 atoms): 348 to 2,383 s each on 16 vCPUs (AMD EPYC, Intel Xeon 6975P-C).", "single points in our DFT code, with searches for lower electronic states, by rev-vdW-DF2 (48 atoms): 172 s on 16 vCPUs (AMD EPYC).", "rev-vdW-DF2 relaxation of the solid metal in our DFT code (1 atoms): 13 s on 8 vCPUs (AMD EPYC)."]}